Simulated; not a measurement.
{"formula": "Hf2Zr2Al3", "space_group": "P6/mmm", "property": "relaxed structure and formation energy", "method": {"name": "r²SCAN", "program": "dft", "known_error": "On alloys and other crystals with few anions or none in our tests, it missed measured formation enthalpies by 0.05 eV per atom and volumes by 1.5% on average. Its competing phases and elements may have used any of our builds. Put on one zero, their energies agreed within 0.13 meV per atom in nine of ten, but about one magnetic run in fifty ended in another state."}, "notes": ["A learned potential took the relaxation's first steps, and DFT finished it. No distortion of lower symmetry was looked for, except any that an order of spins or orbitals brings, so the crystal may be unstable against one.", "The values with spin–orbit coupling rest on a further run, with no atom moved. All the others leave it out.", "The hull is built from a list of measured and predicted phases of these elements, in the same method. Most of those were relaxed by a learned potential and then loosely by DFT, which in a few left the potential's cell as it was.", "In our tests the cohesive energies of 22 transition metals missed by 0.4 eV per atom on average, and a compound carries its elements' errors in proportion.", "The states at the Fermi level are averaged over about 0.1 eV.", "The formation energy is relative to hcp Hf, ω-Zr (lower in r²SCAN than its usual form) and fcc Al.", "Our list of phases has no other structure of this formula, so none was compared."], "structure": {"cell": {"a": 5.398, "c": 5.366}, "sites": [["Hf", "2c", "1/3", "2/3", 0], ["Zr", "2e", 0, 0, 0.2373], ["Al", "3g", 0.5, 0, 0.5]], "relaxed_in": "r²SCAN", "before_relaxation": {"source": "a calculated one, made by putting other elements into a structure from the Materials Project or the Crystallography Open Database and relaxing it with the learned potential PET-OMat", "space_group": "P6/mmm", "cell": {"a": 5.375, "c": 5.449}, "sites": [["Hf", "2c", "1/3", "2/3", 0], ["Zr", "2e", 0, 0, 0.2399], ["Al", "3g", 0.5, 0, 0.5]]}}, "values": {"formation_energy_eV_per_atom": -0.49, "energy_above_hull_meV_per_atom": 0, "cohesive_energy_eV_per_atom": 5.47, "band_gap_eV": 0.0, "states_at_fermi_level_per_eV_per_atom": 0.37, "unenhanced_sommerfeld_coefficient_mJ_per_K2_per_mol_of_atoms": 0.87, "density_g_per_cm3": 7.61, "volume_Å3_per_atom": 19.34, "magnetic_order": "none", "formation_energy_with_spin_orbit_eV_per_atom": -0.49, "band_gap_with_spin_orbit_eV": 0.0, "states_at_fermi_level_with_spin_orbit_per_eV_per_atom": 0.38, "dimensions_of_bonding": 3, "is_polar": false, "nearest_neighbours_Å": {"Zr–Zr": 2.55, "Al–Al": 2.7, "Hf–Al": 3.1}, "neighbours": {"Hf": "6 Al at 3.10 Å, 3 Hf at 3.12 Å and 6 Zr at 3.37 Å", "Zr": "2 Zr at 2.55 and 2.82 Å, 6 Al at 3.04 Å and 6 Hf at 3.37 Å", "Al": "4 Al at 2.70 Å, 4 Zr at 3.04 Å and 4 Hf at 3.10 Å [icosahedron]"}, "lowest_mixture_of_other_formulas": [{"formula": "Hf4Al3", "space_group": "P6/mmm", "share_of_atoms": 0.5, "formation_energy_eV_per_atom": -0.446, "structure_is_from": "the Materials Project"}, {"formula": "Zr4Al3", "space_group": "P6/mmm", "share_of_atoms": 0.5, "formation_energy_eV_per_atom": -0.512, "structure_is_from": "the Materials Project"}], "energy_above_that_mixture_meV_per_atom": -11}, "notes_on_the_results": {"notes": ["The relaxed crystal is itself among the listed phases, one from OQMD.", "No lower state came from starting with parallel or opposed spins."]}, "run_times": {"relaxation_and_ground_state": ["The learned potential PET-MAD, first guess at the structure, which DFT may not use (7 atoms): 12 s on 4 vCPUs (AMD EPYC).", "r²SCAN single point, 14 runs: from 4 s (7 atoms, 392 k-points, light settings) to 58 s (14 atoms, 192 k-points, spin-polarised, light settings) on 4 vCPUs, summing to 3.7 min.", "r²SCAN relaxation (7 atoms, 7×7×7 k-mesh, 5 steps): 7 s on 4 vCPUs (AMD EPYC 9R45).", "r²SCAN single point with band energies (7 atoms, 8×8×8 k-mesh, bands at 133 k-points): 9 s on 4 vCPUs (AMD EPYC 9R45).", "r²SCAN single point with density of states (7 atoms, 162 k-points, 1,296-point k-mesh for the density of states): 7 s on 16 vCPUs (AMD EPYC).", "r²SCAN+SOC single point with density of states (7 atoms, 162 k-points, 1,296-point k-mesh for the density of states): 14 s on 16 vCPUs (AMD EPYC).", "Together these used 22 vCPU-minutes."]}}